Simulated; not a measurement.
{"step": "SiH3CH2CHCH2* → SiH2CH2CHCH2* + H*", "face": "CoSi(100)", "about": "Part of a network of reactions for the thermal atomic layer deposition of CoSi on itself. The slab was cut from the crystal at rev-vdW-DF2's lattice (a = 4.419 Å), and is 7.5 Å thick, with its lowest 50% of atoms held and Co and Si outermost. In rev-vdW-DF2 it had the lowest surface energy, by only 1 to 3%, of 29 endings of 6 low-index faces that aren't polar, each in its smallest cell, at chemical potentials midway between those of the film's equilibria with its two neighbouring solids. In rev-vdW-DF2's tests of this slab with Cl, CO and an adatom, a finer k-mesh than the energies' moved an energy of adsorption by up to 0.008 eV (0.5%), a wider cell (where the site was the same) by 0.005 eV (0.3%), and more held layers by 0.01 eV (0.7%), where the percentages are of those energies' mean size. The clean slab has no moment in rev-vdW-DF2, but r²SCAN+rVV10 has a magnetic state that is 20 meV an atom lower, which isn't used.", "method": "Plane-wave PAW DFT in our DFT code. rev-vdW-DF2 made the structures and vibrations, from starts that learned potentials proposed, and r²SCAN+rVV10, optB88-vdW and RPBE are single points on those structures. optB88-vdW is close kin to rev-vdW-DF2, so their agreement shows little, and RPBE has no dispersion, so it binds large fragments too weakly. A star marks what is adsorbed. Each fragment is alone in its cell on a clean face, where a film that grows is crowded and rough. Energies are electronic, with no zero-point energy unless they say so. The slab is Co48Si48, with its lowest 48 atoms held, in a cell of 1.17 nm² by 25 Å, with a dipole correction. Its k-mesh is 2×2 shifted for structures and 3×3 for energies, which are extrapolated from a Gaussian smearing of 0.2 eV. Each energy had a search for lower electronic states. rev-vdW-DF2's also tested for a magnet, and the other methods have spin only where it found one. Wavenumbers are with the slab held still, so by the reduced mass the stretch of a bond to one of its atoms is too low, by up to about half where that atom is much the lighter. Reactants and products are each at their lowest found, and apart, from runs that aren't among those timed here. For a metal complex that any cycle doses, a whole silane, H2, O2, O3 and N2O, that is only among the forms in which it lands from the gas. Free molecules and solids were relaxed in rev-vdW-DF2 too, in cells and meshes of their own, and each method has one cutoff for them and the slab. Atoms count as bonded within 1.22 times the sum of their covalent radii plus 0.1 Å, and hollows of different stacking aren't told apart.", "search": "The learned potential PET-MAD began 18 scans and 40 guesses with the bonds half made, and refined the lowest, which it also tried at 24 other places. Another learned potential climbed from 32 copies of the lowest tops. DFT tried 4 of the lowest paths, and a lower one may exist. Moves between sites and conformers are taken to be faster than the step. One calculator jumped between all these structures, which is the likely cause of any warning on its trajectory's energy.", "known_errors": ["Against 15 barriers of small molecules on Ru, Rh, Ir and NiAl, derived from measurements (three are those of functionals that match molecular beams, one of them RPBE), the mean absolute error was 0.41 eV (46% of the mean size) in rev-vdW-DF2, 0.50 (55%) in r²SCAN+rVV10, 0.35 (39%) in optB88-vdW and 0.16 (18%) in RPBE. On average rev-vdW-DF2 put the 7 from the gas 0.56 eV (77%) too low, the 5 splittings on the surface 0.29 eV (31%) too low and the 3 recombinations 0.28 eV (22%) too high. In rev-vdW-DF2, 29 differences between them of over 0.2 eV (0.87 on average) were 58% off, and 86% had the right sign. So rev-vdW-DF2 missed our pass mark (0.2 eV and 25%, with differences under 50% off and 85% right in sign). RPBE met it. Trends between faces are barely tested. No measured case had a halogen, a precursor or a large ligand, or was on Mo or a silicide.", "A random 162 steps were searched again on PET-MAD alone, about three times as hard and from another seed. In rev-vdW-DF2 its top was over 0.1 eV lower (about 14% of a typical barrier) in 24, and that much higher in 11. Only 10 of the lower ones were converged saddles that lead to the products, and those were at most 0.5 eV lower.", "As a test of the program alone, VASP made r²SCAN+rVV10 single points on the same structures for 1099 steps of smaller fragments without spin. Its barriers differed from our DFT code's by a mean 0.004 eV (0.6% of their mean size), and by at most 0.03."], "outcome": "The top is a saddle that was converged on DFT's forces, with a negative curvature along its mode. DFT relaxations from its two sides gave the structures before and after it. Those could stop at 0.05 eV/Å, so either may be a shelf and no true minimum.", "top_above_the_reactants_eV": {"rev-vdW-DF2": 0.24, "r²SCAN+rVV10": 0.21, "optB88-vdW": 0.31, "RPBE": 0.31, "range": "0.10 eV, 37% of their mean size (0.10 eV without RPBE)"}, "top_above_the_free_molecule_eV": {"rev-vdW-DF2": -1.98, "r²SCAN+rVV10": -2.32, "optB88-vdW": -1.78, "RPBE": -0.72, "range": "1.60 eV, 94% of their mean size (0.54 eV without RPBE)", "signs": "agree"}, "reaction_energy_eV": {"rev-vdW-DF2": -0.49, "r²SCAN+rVV10": -0.59, "optB88-vdW": -0.35, "RPBE": -0.36, "range": "0.24 eV, 54% of their mean size (0.24 eV without RPBE)", "signs": "agree"}, "rates": {"about": "By transition-state theory, at kT/h over the highest in free energy of the top and the two sides, with no tunnelling, diffusion or count of equivalent paths. Where two fragments meet, a constant is per site, and is to be multiplied by both coverages. The adsorbate's atoms vibrate harmonically on a rigid slab, with imaginary modes and those under 50 cm⁻¹ raised to that, which understates the entropy of what is loosely bound.", "°C": [200, 300, 400], "forward": {"rev-vdW-DF2_zero_point_change_to_the_top_eV": -0.09, "rev-vdW-DF2_prefactor_over_the_top_at_300_°C_per_s": "2.7e+12", "log10_rate_constant_per_s": {"rev-vdW-DF2": [10.8, 11.2, 11.4], "r²SCAN+rVV10": [11.2, 11.4, 11.6], "optB88-vdW": [10.1, 10.5, 10.9], "RPBE": [10.1, 10.5, 10.9], "range": [1.1, 0.9, 0.7], "range_without_RPBE": [1.1, 0.9, 0.7]}}, "backward": {"rev-vdW-DF2_zero_point_change_to_the_top_eV": -0.05, "rev-vdW-DF2_prefactor_over_the_top_at_300_°C_per_s": "1.4e+13", "log10_rate_constant_per_s": {"rev-vdW-DF2": [5.8, 7.1, 8.1], "r²SCAN+rVV10": [5.1, 6.5, 7.6], "optB88-vdW": [6.6, 7.8, 8.7], "RPBE": [6.5, 7.7, 8.5], "range": [1.5, 1.3, 1.1], "range_without_RPBE": [1.5, 1.3, 1.1]}}, "from_the_gas": {"about": "Of an ideal gas that is trapped at every collision, and then either leaves or takes this step, on 15 sites a nm².", "collisions_per_site_and_s_at_10_Pa": [9500.0, 8600.0, 8000.0], "log10_chance_per_collision": {"rev-vdW-DF2": [0.0, 0.0, 0.0], "r²SCAN+rVV10": [0.0, 0.0, 0.0], "optB88-vdW": [0.0, 0.0, 0.0], "RPBE": [0.0, -0.1, -0.6], "range": [0.0, 0.1, 0.6], "range_without_RPBE": [0.0, 0.0, 0.0]}}}, "in_rev-vdW-DF2": {"apart": {"SiH3CH2CHCH2*": "C to 1 Co (×2); Si to 1 Co and 1 Si; H to 1 Co", "SiH2CH2CHCH2*": "C to 1 Co (×2); Si to 2 Co and 3 Si; H to 1 Co", "H*": "H to 1 Co and 1 Si"}, "along_the_path": {"before": {"eV_against_the_top_on_the_structures_mesh": -0.18, "parting_Si9–H11_Å": 1.87, "bonded": "C to 1 Co (×2); Si to 1 Co and 1 Si; H to 1 Si; H to 1 Co"}, "top": {"eV_against_the_top_on_the_structures_mesh": 0.0, "parting_Si9–H11_Å": 2.7, "bonded": "C to 1 Co (×2); Si to 1 Co and 1 Si; H to 1 Si; H to 1 Co"}, "after": {"eV_against_the_top_on_the_structures_mesh": 0.0, "parting_Si9–H11_Å": 2.81, "bonded": "C to 1 Co (×2); Si to 1 Co and 1 Si; H to 1 Si; H to 2 Co"}}, "at_the_top": {"bonds_to_the_slab_Å": {"C1–Co(s)": [2.1], "C4–Co(s)": [2.13], "Si9–Co(s)": [2.21], "Si9–Si(s)": [2.58], "H10–Si(s)": [1.81], "H11–Co(s)": [1.57]}, "own_bonds_Å": {"C1–C4": 1.41, "C4–C6": 1.51, "C6–Si9": 1.92, "Si9–H10": 1.64, "Si9–H12": 1.5}, "bader_charge_e": -0.4, "bader_charges_e": {"C1": -0.15, "C4": -0.09, "C6": -0.63, "Si9": 1.89}, "work_function_eV": {"clean": 4.79, "with_it": 4.38}, "d_band_centre_of_the_bonded_atoms_when_clean_eV": -1.05, "largest_move_of_a_slab_atom_Å": 0.2, "wavenumbers_cm-1": "300i 97 118 135 207 252 283 335 379 409 424 447 619 662 733 754 798 866 921 937 1007 1063 1122 1171 1208 1353 1374 1452 1471 1606 2085 2887 2940 2993 3021 3081", "structure_Å": "C1 0.00 0.00 2.12; H2 0.77 -0.69 2.48; H3 -1.02 -0.35 2.30; C4 0.29 1.38 2.12; H5 -0.55 2.07 2.25; C6 1.60 1.92 2.65; H7 2.40 1.17 2.54; H8 1.47 2.09 3.74; Si9 2.28 3.58 1.97; H10 0.87 4.39 1.81; H11 4.64 3.89 0.68; H12 2.81 4.39 3.12; Co(s) 0.10 0.66 0.13; Si(s) 1.05 4.77 0.04; Co(s) 3.25 3.69 -0.02"}}, "doubts": ["Some of these results are doubtful; see the notes after them."], "notes_on_the_results": {"doubts": ["On PET-MAD the molecule broke as it landed in 34 of 112 tries, so it probably also has a faster way to split than this one."]}, "run_times": ["a search for a fragment's poses with the learned potential PET-MAD (108 atoms): 1,197 s on 16 vCPUs (AMD EPYC).", "a search for a step's saddles with the learned potential PET-MAD (108 atoms): 1,011 s on 16 vCPUs (AMD EPYC).", "rev-vdW-DF2 search for a saddle and its ends in our DFT code, with the learned potential PET-MAD choosing the steps, 2 runs (108 atoms): 563 to 964 s each on 16 vCPUs (AMD EPYC).", "rev-vdW-DF2 relaxation of a slab in our DFT code (96 atoms): 26 s on 16 vCPUs (AMD EPYC).", "rev-vdW-DF2 single point on a slab in our DFT code, with a search for lower electronic states, 3 runs (96 to 108 atoms): 18 to 705 s each on 16 vCPUs (AMD EPYC).", "r²SCAN+rVV10 single point on a slab in our DFT code, with a search for lower electronic states, 2 runs (96 to 108 atoms): 173 to 250 s each on 16 vCPUs (AMD EPYC).", "optB88-vdW single point on a slab in our DFT code, with a search for lower electronic states, 2 runs (96 to 108 atoms): 42 to 96 s each on 16 vCPUs (AMD EPYC).", "RPBE single point on a slab in our DFT code, with a search for lower electronic states, 2 runs (96 to 108 atoms): 36 to 59 s each on 16 vCPUs (AMD EPYC).", "searches for saddles and their ends with a learned potential, and not DFT (108 atoms): 25 s on one shared H100.", "rev-vdW-DF2 force constants of an adsorbate by finite differences in our DFT code, 2 runs (108 atoms): 885 to 981 s each on 16 vCPUs (AMD EPYC)."]}